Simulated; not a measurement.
{"formula": "Ca4Fe9O17", "space_group": "C2", "property": "magnetic ground state among collinear orders", "method": {"name": "r²SCAN", "program": "dft", "known_error": "On oxides and halides that come out as metals without a U in our tests, it told rightly whether a magnet has a net moment or is an antiferromagnet in 25 of 44, and gave moments to 32 of 38 that have no magnetic order. Its competing phases and elements may have used any of our builds. Put on one zero, their energies agreed within 0.13 meV per atom in nine of ten, but about one magnetic run in fifty ended in another state."}, "notes": ["The moments are spins alone, and a site's is that within a sphere whose radius is about 0.4 of its atom's shortest bond.", "A label such as Fe1 counts that element's sites, in the structure's order.", "Without a U, r²SCAN can turn an insulating oxide or halide with moments into a metal.", "r²SCAN can give a metal moments that are too large, or that the real one lacks, and can choose the wrong order."], "caution": "Some of these results are doubtful; see the notes after them.", "values": {"magnetic_order": "ferrimagnetic", "kind_of_order_is_decided_in_this_method": false, "net_moment_μB_per_formula_unit": 14.0, "magnetisation_T": 0.47, "site_moments_μB": {"Fe1": 3.82, "Fe2": 3.83, "Fe3": -3.74, "Fe4": -3.57, "Fe5": 3.66, "Fe6": 3.8, "O1": 0.08, "O2": -0.26, "O3": 0.1, "O4": 0.33, "O5": -0.06, "O6": 0.32, "O7": 0.32, "O8": 0.07, "O9": -0.06}, "spin_polarisation_at_fermi_level_percent": -100, "whole_band_gap_of_the_insulating_spin_eV": 1.49, "list_of_orders": [{"order": "the ground state's order (spins opposed in none of the Fe1–Fe2 pairs at 2.96 Å, none of the Fe1–Fe6 pairs at 2.98 Å, all of the Fe4–Fe5 pairs at 3.25 Å and none of the Fe5–Fe6 pairs at 5.63 Å)", "energy_meV_per_magnetic_atom": -132}, {"order": "spins opposed in all of the Fe1–Fe2 pairs at 2.96 Å, half of the Fe1–Fe6 pairs at 2.98 Å, 3/4 of the Fe4–Fe5 pairs at 3.25 Å and half of the Fe5–Fe6 pairs at 5.63 Å", "energy_meV_per_magnetic_atom": -131}, {"order": "spins opposed in none of the Fe1–Fe2 pairs at 2.96 Å, all of the Fe1–Fe6 pairs at 2.98 Å, half of the Fe4–Fe5 pairs at 3.25 Å and none of the Fe5–Fe6 pairs at 5.63 Å", "energy_meV_per_magnetic_atom": -120}, {"order": "parallel spins", "energy_meV_per_magnetic_atom": 0}]}, "structure": {"cell": {"a": 10.365, "b": 5.972, "c": 11.395, "beta": 98.68}, "sites": [["Ca", "4c", 0.0409, 0.0004, 0.7531], ["Ca", "4c", 0.207, 0.5, 0.7453], ["Fe", "2a", 0, 0.247, 0], ["Fe", "2a", 0, 0.7517, 0], ["Fe", "2b", 0, 0.6636, 0.5], ["Fe", "4c", 0.1287, 0.4993, 0.2701], ["Fe", "4c", 0.1675, 0.1677, 0.5003], ["Fe", "4c", 0.2485, 0.0045, 0.9915], ["O", "2b", 0, 0.994, 0.5], ["O", "4c", 0.0067, 0.6538, 0.6742], ["O", "4c", 0.0992, 0.5015, 0.1026], ["O", "4c", 0.1005, 0.9948, 0.0982], ["O", "4c", 0.1346, 0.2094, 0.3296], ["O", "4c", 0.1461, 0.2569, 0.9017], ["O", "4c", 0.1533, 0.7508, 0.9028], ["O", "4c", 0.1669, 0.5031, 0.5226], ["O", "4c", 0.2141, 0.1371, 0.671]], "relaxed_in": "r²SCAN", "starting_structure": "a calculated one from the Materials Project"}, "ground_state": {"method": "r²SCAN", "program": "dft", "energy_above_hull_meV_per_atom": 15}, "notes_on_the_results": {"notes": ["By their coarse meshes of k-points, the list's energies can be several meV off.", "The polarisation is averaged over about 0.1 eV, and is negative since it favours the minority spin.", "In r²SCAN+U the crystal comes out antiferromagnetic instead.", "The magnetic order is undecided, since the lowest states are too close to rank with confidence. One of them has opposed spins and no net moment, and the values are for another. Spins are parallel out to 3.02 Å, and opposed in all of the Fe4–Fe5 pairs at 3.26 Å and in none of the Fe3–Fe4 pairs at 3.27 Å.", "This is the lowest state found from 76 collinear starts. The list's distances and energies, per Fe, are from rougher runs with fewer k-points, on the structure relaxed from parallel spins. With the two compared states relaxed and with the full k-points, this state lies 149 meV per Fe below parallel spins. The list leaves out further states, from −117 up.", "By our own fit to the orders' energies, the couplings compete. So a non-collinear order, which this search leaves out, may be lower.", "The ground state's Fermi level lies about 0.3 eV above a gap of about 0.7 eV, with 1 electron between them for every 30 atoms. It is a half-metal, with its gap in the majority spin."]}}